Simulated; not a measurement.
{"material": "amorphous SiO₂/largely crystalline HfO₂ with an oxide layer of 50% Ba and 50% La, at 3.6×10¹⁴ cations/cm²", "family": "thinner and thicker dipole layers between amorphous silica and largely crystalline hafnia", "design": {"dopant": "La", "codopant": "Ba", "share": 50, "cations": 4}, "added_cations_1e14_per_cm2": {"Ba": 1.81, "La": 1.81}, "method": "Learned potentials made this structure. NEP89 quenched the two films, and PET-MAD relaxed them, and then, with every mass set to 25 u, melted the middle of the stack at 5000 K, held it at 3200 K for 4.5 ps, cooled it to 1400 K in 9 ps and then to 100 K, and relaxed it. r²SCAN at 500 eV (PAW, Γ point, dipole correction) then relaxed it for up to 12 steps, towards 0.12 eV/Å. Atoms tagged 0 stayed where the potentials put them, and those tagged 2 moved as one body. The undoped stacks' and crystalline oxides' values were calculated beforehand in the DFT code, with the same PAW files. A threshold shift is the vacuum step of a blank, which is the same stack with a layer of HfO₂, less this stack's. The blank's layer has as many cations as this one. What HSE06 adds to the blank is taken from a blank with eight. No cell was tested for whether bonds still join the silica to the hafnia.", "check_against_measurements": "At this dose the method failed its check. With La, Al and Y, mean shifts from the blank were 0.165 V off, where predicting no shift gives 0.166, though the three came out in the measured order. From the stack with no layer, which wasn't the check's zero, they were 0.05 V off. The measured values were interpolated or scaled from other doses, and the other elements and quantities are unchecked at this one. No measured shift was compared for Ba. Measured with La alone, in other stacks: −55 mV for each 10¹⁴/cm² (Suarez-Segovia et al., IEEE Electron Device Letters), and −0.35 V from a cap of unknown dose (Sato et al., VLSI Symposium 2008).", "limits": "There is no silicon channel, gate metal or fixed charge, and the layer was put at the interface by hand. The potentials have no explicit long-range electrostatics. PET-MAD's energies favour large dipoles more than r²SCAN's do, so it probably exaggerates differences between layers. The slab's free faces can set its gap. The melt's height is fixed by an assumed volume for each oxide, which the added thickness mostly repeats.", "note": "This is one small glass. Its step scatters from glass to glass by 0.6 to 1.2 V, depending on the layer, so only the mean of many is a prediction. A state's shares are as the DFT code divides it among the atoms, and another division would give other shares.", "zero_of_the_shifts": "The blank only adds HfO₂ to HfO₂, which should shift nothing, yet its vacuum step lies 0.21 ± 0.05 V from that of the stack with no layer, for an unknown cause. So the zero of these shifts is unsure by about that much, and those from the blank were mostly more negative than the measured ones.", "threshold_shift_of_all_cells_V": {"mean": -0.642, "standard_error": 0.069, "cells": 128, "mean_from_the_stack_with_no_layer": -0.429}, "r2SCAN": {"vacuum_step_hafnia_less_silica_eV": -0.745, "slab_gap_eV": 3.744, "highest_filled_state_shares": {"Si": 0.01, "O": 0.94, "Hf": 0.04, "La": 0.0, "Ba": 0.0}, "lowest_empty_state_shares": {"Si": 0.0, "O": 0.43, "Hf": 0.55, "La": 0.01, "Ba": 0.0}, "threshold_shift_V": -0.487, "largest_force_left_eV_per_angstrom": 0.085, "dopants": {"Ba": {"effective_coordination_number": 5.13, "oxygen_bond_angstrom": 2.681, "share_of_its_oxygens_on_Si": 0.33, "share_of_its_oxygens_on_Hf": 0.83}, "La": {"effective_coordination_number": 5.29, "oxygen_bond_angstrom": 2.404, "share_of_its_oxygens_on_Si": 0.33, "share_of_its_oxygens_on_Hf": 0.83}}, "Si_O_Si_bridges": 46, "oxygens_on_one_Si": 4, "O_O_bonds": 0}, "structure_from_the_learned_potentials": {"cell_angstrom": [10.5, 10.5, 28.0], "elements": "Si Si O O Si O Si O Si Si O O O O O O Si O O Si O O Si O O O O O Si O O O O Si O O Si Si O O Si O Si Si O O Si Si O O O O O O Si O O O O O O O Si O O Si O Si Si O O Si O O O Hf Hf O Hf Hf O Hf Hf O O O O O O Hf O O O O O O O O O Hf Hf O O O Hf Hf O O O Hf O O O O Hf O Hf O O Hf Hf O Hf Hf Hf Hf O O O O O Hf O Hf O O O O O Hf O O O Hf La Ba O O O Ba La O O", "tags": "101011110001111000100001101100000001100111100011101010011100011000010001112212221112122122111221222121121112122221211122121121211122221121211122111111111", "positions_angstrom": [[9.841, 2.722, 11.748], [3.743, 7.962, 6.185], [10.362, 6.83, 12.566], [6.683, 7.696, 8.08], [9.486, 5.734, 11.677], [1.212, 7.827, 9.506], [7.2, 1.168, 11.679], [2.719, 5.629, 9.259], [7.82, 4.75, 7.238], [2.595, 2.684, 7.514], [5.491, 1.182, 6.351], [2.474, 0.408, 12.497], [5.577, 4.85, 12.527], [5.065, 0.204, 12.818], [6.55, 0.027, 10.65], [7.615, 5.301, 8.756], [2.109, 6.927, 8.494], [10.08, 1.79, 8.351], [6.051, 6.68, 10.545], [6.416, 6.373, 8.964], [4.412, 10.348, 8.313], [3.906, 3.559, 7.834], [4.159, 0.345, 6.777], [7.569, 0.748, 13.198], [6.068, 7.137, 13.424], [9.396, 4.462, 7.075], [6.273, 2.511, 11.601], [4.105, 0.966, 10.532], [6.806, 7.455, 6.468], [1.114, 6.364, 7.362], [6.284, 1.548, 8.848], [2.072, 2.208, 8.951], [2.573, 7.153, 5.333], [4.028, 4.717, 8.955], [5.128, 5.672, 8.302], [0.308, 3.046, 10.507], [10.078, 7.701, 9.565], [6.64, 1.864, 7.282], [7.368, 5.939, 6.213], [0.129, 1.67, 12.764], [0.939, 0.412, 12.058], [9.702, 4.239, 12.325], [9.748, 8.374, 12.426], [9.496, 8.738, 6.54], [3.752, 9.564, 5.885], [1.523, 3.654, 6.841], [3.922, 1.072, 12.154], [0.654, 1.826, 9.526], [4.51, 4.049, 10.322], [0.493, 5.216, 5.145], [7.953, 5.993, 11.997], [6.892, 3.44, 7.005], [8.609, 1.871, 11.151], [9.544, 8.254, 8.101], [1.056, 6.641, 5.77], [9.816, 6.146, 10.117], [9.439, 8.562, 10.819], [0.733, 0.481, 10.453], [3.296, 7.754, 7.749], [2.926, 1.389, 6.624], [8.011, 1.134, 6.885], [0.387, 9.533, 12.727], [5.052, 3.532, 11.739], [10.473, 7.84, 5.588], [5.292, 7.533, 5.852], [9.605, 1.288, 6.857], [10.063, 10.273, 6.475], [5.324, 0.487, 9.586], [0.107, 3.94, 6.137], [7.954, 8.522, 5.998], [10.096, 2.412, 5.748], [6.371, 6.256, 12.124], [5.686, 2.623, 14.973], [0.478, 9.344, 19.15], [1.854, 4.094, 21.038], [8.573, 0.593, 22.42], [6.99, 0.639, 18.083], [4.572, 7.599, 20.844], [3.326, 0.595, 22.429], [5.987, 2.345, 21.319], [1.218, 9.123, 15.691], [3.922, 0.625, 18.811], [3.971, 2.301, 16.028], [9.824, 4.098, 20.834], [0.579, 2.303, 19.306], [9.823, 0.596, 20.838], [4.622, 2.349, 22.796], [5.903, 9.528, 19.029], [4.572, 0.599, 20.842], [0.74, 5.845, 21.32], [2.147, 3.028, 15.686], [2.199, 0.526, 17.692], [8.41, 1.949, 18.794], [9.821, 7.597, 20.834], [1.853, 7.597, 21.039], [3.503, 7.695, 16.924], [9.871, 2.348, 22.794], [7.431, 9.346, 22.843], [7.43, 5.841, 22.848], [6.074, 0.612, 14.635], [5.987, 9.345, 21.322], [3.422, 9.171, 18.938], [3.938, 0.668, 14.972], [2.18, 2.346, 22.855], [9.422, 7.85, 18.469], [9.99, 0.625, 18.78], [3.336, 2.675, 18.257], [2.181, 9.346, 22.854], [0.679, 7.212, 17.822], [3.325, 7.596, 22.431], [7.102, 0.595, 21.028], [4.572, 4.103, 20.844], [1.852, 0.596, 21.041], [10.382, 1.21, 16.883], [0.74, 2.345, 21.323], [5.769, 2.14, 19.257], [7.388, 7.769, 15.207], [5.41, 5.924, 19.177], [9.872, 9.342, 22.794], [8.576, 7.592, 22.42], [8.853, 4.049, 18.702], [7.429, 2.343, 22.843], [1.313, 2.559, 17.395], [4.988, 7.741, 18.282], [0.739, 9.345, 21.322], [1.927, 8.83, 17.549], [7.103, 4.096, 21.029], [10.322, 4.031, 17.389], [7.048, 4.052, 17.782], [7.601, 0.644, 16.17], [7.099, 7.593, 21.036], [3.325, 4.095, 22.43], [9.871, 5.843, 22.791], [8.575, 4.093, 22.419], [8.759, 6.032, 18.83], [6.008, 9.217, 15.095], [4.622, 5.846, 22.806], [6.257, 7.149, 16.785], [2.179, 5.846, 22.85], [5.122, 4.002, 18.592], [8.966, 8.26, 16.448], [8.241, 5.932, 15.024], [4.624, 9.348, 22.8], [5.985, 5.843, 21.327], [6.452, 4.71, 15.512], [0.163, 5.967, 15.594], [3.883, 2.684, 12.496], [8.715, 8.594, 13.622], [8.483, 9.773, 18.57], [3.631, 8.746, 14.325], [9.769, 10.298, 15.177], [4.566, 4.295, 16.738], [5.095, 0.864, 17.209]]}, "structure_after_r2SCAN": {"cell_angstrom": [10.5, 10.5, 28.0], "elements": "Si Si O O Si O Si O Si Si O O O O O O Si O O Si O O Si O O O O O Si O O O O Si O O Si Si O O Si O Si Si O O Si Si O O O O O O Si O O O O O O O Si O O Si O Si Si O O Si O O O Hf Hf O Hf Hf O Hf Hf O O O O O O Hf O O O O O O O O O Hf Hf O O O Hf Hf O O O Hf O O O O Hf O Hf O O Hf Hf O Hf Hf Hf Hf O O O O O Hf O Hf O O O O O Hf O O O Hf La Ba O O O Ba La O O", "tags": "101011110001111000100001101100000001100111100011101010011100011000010001112212221112122122111221222121121112122221211122121121211122221121211122111111111", "positions_angstrom": [[9.758, 2.748, 11.724], [3.743, 7.962, 6.185], [10.206, 6.888, 12.576], [6.683, 7.696, 8.08], [9.383, 5.76, 11.674], [1.202, 7.815, 9.51], [7.09, 1.231, 11.731], [2.717, 5.629, 9.252], [7.82, 4.75, 7.238], [2.595, 2.684, 7.514], [5.491, 1.182, 6.351], [2.386, 0.448, 12.386], [5.45, 4.96, 12.523], [4.983, 0.35, 12.759], [6.477, 0.077, 10.69], [7.615, 5.301, 8.756], [2.109, 6.927, 8.494], [10.08, 1.79, 8.351], [5.995, 6.745, 10.506], [6.416, 6.373, 8.964], [4.412, 10.348, 8.313], [3.906, 3.559, 7.834], [4.159, 0.345, 6.777], [7.448, 0.887, 13.274], [5.934, 7.284, 13.32], [9.396, 4.462, 7.075], [6.206, 2.601, 11.649], [4.053, 1.056, 10.481], [6.806, 7.455, 6.468], [1.114, 6.364, 7.362], [6.284, 1.548, 8.848], [2.072, 2.208, 8.951], [2.573, 7.153, 5.333], [4.028, 4.717, 8.955], [5.128, 5.672, 8.302], [0.263, 3.044, 10.503], [10.062, 7.701, 9.56], [6.64, 1.864, 7.282], [7.368, 5.939, 6.213], [0.03, 1.669, 12.736], [0.842, 0.42, 12.015], [9.626, 4.264, 12.296], [9.616, 8.435, 12.37], [9.496, 8.738, 6.54], [3.752, 9.564, 5.885], [1.523, 3.654, 6.841], [3.809, 1.175, 12.098], [0.646, 1.838, 9.522], [4.527, 4.074, 10.305], [0.493, 5.216, 5.145], [7.839, 5.98, 11.966], [6.892, 3.44, 7.005], [8.51, 1.902, 11.161], [9.544, 8.254, 8.101], [1.056, 6.641, 5.77], [9.776, 6.159, 10.124], [9.368, 8.587, 10.754], [0.652, 0.478, 10.411], [3.296, 7.754, 7.749], [2.926, 1.389, 6.624], [8.011, 1.134, 6.885], [0.306, 9.538, 12.659], [4.978, 3.607, 11.761], [10.473, 7.84, 5.588], [5.292, 7.533, 5.852], [9.605, 1.288, 6.857], [10.063, 10.273, 6.475], [5.289, 0.528, 9.594], [0.107, 3.94, 6.137], [7.954, 8.522, 5.998], [10.096, 2.412, 5.748], [6.274, 6.342, 12.084], [5.393, 2.871, 14.758], [0.131, 9.678, 18.937], [1.443, 4.426, 20.816], [8.162, 0.925, 22.198], [6.641, 0.94, 17.963], [4.161, 7.931, 20.623], [2.916, 0.927, 22.208], [5.577, 2.676, 21.097], [0.916, 9.387, 15.515], [3.58, 0.95, 18.577], [3.638, 2.603, 15.775], [9.413, 4.429, 20.612], [0.2, 2.641, 19.075], [9.412, 0.928, 20.616], [4.212, 2.68, 22.574], [5.539, 9.843, 18.839], [4.162, 0.931, 20.62], [0.329, 6.177, 21.098], [1.81, 3.349, 15.456], [1.854, 0.847, 17.482], [8.053, 2.268, 18.61], [9.411, 7.928, 20.613], [1.442, 7.929, 20.818], [3.161, 7.957, 16.729], [9.46, 2.68, 22.572], [7.02, 9.678, 22.622], [7.019, 6.173, 22.627], [5.793, 0.831, 14.638], [5.577, 9.677, 21.1], [3.097, 9.498, 18.701], [3.631, 0.93, 14.762], [1.769, 2.677, 22.633], [9.082, 8.159, 18.295], [9.632, 0.945, 18.56], [2.988, 2.992, 17.998], [1.77, 9.678, 22.632], [0.361, 7.51, 17.704], [2.914, 7.927, 22.21], [6.691, 0.927, 20.806], [4.162, 4.434, 20.622], [1.442, 0.927, 20.82], [10.046, 1.514, 16.661], [0.329, 2.677, 21.101], [5.373, 2.442, 19.033], [7.133, 7.994, 15.101], [5.011, 6.231, 18.97], [9.461, 9.673, 22.572], [8.166, 7.924, 22.199], [8.541, 4.346, 18.512], [7.018, 2.675, 22.621], [0.973, 2.863, 17.166], [4.648, 8.04, 18.078], [0.328, 9.676, 21.101], [1.585, 9.129, 17.366], [6.692, 4.427, 20.807], [9.983, 4.333, 17.167], [6.704, 4.351, 17.627], [7.319, 0.922, 16.078], [6.688, 7.925, 20.814], [2.914, 4.427, 22.209], [9.46, 6.174, 22.569], [8.165, 4.424, 22.197], [8.446, 6.326, 18.624], [5.712, 9.418, 15.015], [4.211, 6.178, 22.584], [5.97, 7.396, 16.657], [1.768, 6.178, 22.629], [4.767, 4.32, 18.359], [8.681, 8.588, 16.285], [8.026, 6.179, 14.958], [4.213, 9.68, 22.578], [5.574, 6.175, 21.105], [6.223, 4.927, 15.346], [-0.035, 6.261, 15.465], [3.727, 2.789, 12.41], [8.511, 8.73, 13.467], [8.132, 10.077, 18.422], [3.362, 8.921, 14.202], [9.439, 10.589, 14.966], [4.256, 4.592, 16.492], [4.784, 1.159, 16.962]]}, "run_times": ["melt and quench of 2 cells with the learned potential PET-MAD, 64 runs (153 atoms): 1,863 to 4,908 s each on 4 vCPUs (AMD EPYC, Intel Xeon).", "r²SCAN relaxation, 128 runs (153 atoms): 119 to 816 s each on 16 vCPUs (AMD EPYC, Intel Xeon).", "HSE06 single point, 4 runs (153 atoms): 329 to 444 s each on 16 vCPUs (AMD EPYC)."]}